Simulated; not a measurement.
{"formula": "Sr3Cu2O7", "space_group": "I4/mmm", "property": "relaxed structure and formation energy", "method": {"name": "r²SCAN", "program": "dft", "known_error": "On oxides and halides in our tests, it missed measured formation enthalpies by 0.07 eV per atom and volumes by 1% on average. Its competing phases and elements may have used any of our builds. Put on one zero, their energies agreed within 0.13 meV per atom in nine of ten, but about one magnetic run in fifty ended in another state."}, "notes": ["A learned potential took the relaxation's first steps, and DFT finished it. No distortion of lower symmetry was looked for, except any that an order of spins or orbitals brings, so the crystal may be unstable against one.", "The hull is built from a list of measured and predicted phases of these elements, in the same method. Most of those were relaxed by a learned potential and then loosely by DFT, which in a few left the potential's cell as it was.", "In our tests the cohesive energies of 22 transition metals missed by 0.4 eV per atom on average, and a compound carries its elements' errors in proportion.", "The states at the Fermi level are averaged over about 0.1 eV.", "A label such as Sr1 counts that element's sites, in the structure's order.", "The formation energy is relative to fcc Sr (ferromagnetic in r²SCAN, unlike the real metal; the moments lower that metal by about 8 meV per Sr atom), fcc Cu and O₂ molecules.", "Our list of phases has no other structure of this formula, so none was compared.", "Without a U, r²SCAN can turn an insulating oxide or halide with moments into a metal.", "r²SCAN can give a metal moments that are too large, or that the real one lacks, and can choose the wrong order."], "caution": "Some of these results are doubtful; see the notes after them.", "structure": {"cell": {"a": 3.853, "c": 19.786}, "sites": [["Sr", "2a", 0, 0, 0], ["Sr", "4e", 0, 0, 0.1809], ["Cu", "4e", 0, 0, 0.4027], ["O", "2b", 0, 0, 0.5], ["O", "4e", 0, 0, 0.3071], ["O", "8g", 0, 0.5, 0.0949]], "relaxed_in": "r²SCAN", "before_relaxation": {"source": "a calculated one from the Alexandria database", "space_group": "I4/mmm", "cell": {"a": 3.907, "c": 20.033}, "sites": [["Sr", "2a", 0, 0, 0], ["Sr", "4e", 0, 0, 0.1808], ["Cu", "4e", 0, 0, 0.4018], ["O", "2b", 0, 0, 0.5], ["O", "4e", 0, 0, 0.3057], ["O", "8g", 0, 0.5, 0.0946]]}}, "values": {"formation_energy_eV_per_atom": -1.814, "energy_above_hull_meV_per_atom": 75, "cohesive_energy_eV_per_atom": 4.57, "band_gap_eV": 0.0, "states_at_fermi_level_per_eV_per_atom": 0.37, "unenhanced_sommerfeld_coefficient_mJ_per_K2_per_mol_of_atoms": 0.87, "density_g_per_cm3": 5.68, "volume_Å3_per_atom": 12.24, "magnetic_order": "ferromagnetic", "kind_of_order_is_decided_in_this_method": false, "net_moment_μB_per_formula_unit": 0.26, "dimensions_of_bonding": 3, "is_polar": false, "nearest_neighbours_Å": {"Cu–O": 1.89, "Sr–O": 2.5}, "neighbours": {"Sr1": "12 O (8 at 2.69 and 4 at 2.72 Å) [SrO₁₂ cuboctahedron]", "Sr2": "9 O (1 at 2.50, 4 at 2.57 and 4 at 2.73 Å)", "Cu": "6 O (1 at 1.89, 1 at 1.92 and 4 at 1.93 Å) [CuO₆ octahedron]", "O1": "2 Cu at 1.92 Å (180° apart) and 4 Sr at 2.72 Å", "O2": "1 Cu at 1.89 Å and 5 Sr (1 at 2.50 and 4 at 2.73 Å)", "O3": "2 Cu at 1.93 Å (177° apart) and 4 Sr (2 at 2.57 and 2 at 2.69 Å)"}, "shortest_distances_of_other_pairs_Å": {"Sr–Cu": 3.19, "Sr–Sr": 3.58, "Cu–Cu": 3.85}, "lowest_mixture_of_other_formulas": [{"formula": "SrCu2O4", "space_group": "I4_1/a", "share_of_atoms": 0.389, "formation_energy_eV_per_atom": -1.467, "structure_is_by_analogy": true}, {"formula": "Sr4Cu2O7", "space_group": "P2_1/c", "share_of_atoms": 0.361, "formation_energy_eV_per_atom": -2.198, "structure_is_from": "the Materials Project"}, {"formula": "SrO2", "space_group": "C2/c", "share_of_atoms": 0.25, "formation_energy_eV_per_atom": -2.097, "structure_is_from": "OQMD"}], "energy_above_that_mixture_meV_per_atom": 75}, "notes_on_the_results": {"notes": ["Through its 12 O, Sr1 shares faces with 6 Sr and 8 Cu, and corners with 12 Sr. Through its 9 O, Sr2 shares faces with 5 Sr and 4 Cu, edges with 4 Sr, and corners with 8 Sr and 1 Cu. Through its 6 O, Cu shares faces with 8 Sr, and corners with 1 Sr and 5 Cu (Cu–O–Cu 177 to 180°).", "The SrO₂ in the mixture lies 9 meV per atom below a measured form, which is in space group I4/mmm (COD 1010114).", "The magnetic order is undecided, since the lowest states are too close to rank with confidence."]}, "run_times": {"relaxation_and_ground_state": ["The learned potential PET-MAD, first guess at the structure, which DFT may not use (12 atoms): 12 s on 4 vCPUs (AMD EPYC).", "r²SCAN single point, 6 runs (12 atoms): from 10 s (243 k-points, light settings) to 21 s (243 k-points, spin-polarised, light settings) on 4 vCPUs (AMD EPYC), summing to 95 s.", "r²SCAN single point, 5 runs (spin-polarised): from 12 s (24 atoms, 100 k-points, light settings) to 13 s (12 atoms, 675 k-points) on 16 vCPUs (AMD EPYC), summing to 62 s.", "r²SCAN relaxation (12 atoms, 256 k-points, spin-polarised, 5 steps): 15 s on 16 vCPUs (AMD EPYC).", "r²SCAN single point with band energies (12 atoms, 675 k-points, bands at 157 k-points, spin-polarised): 25 s on 16 vCPUs (AMD EPYC).", "Together these used 34 vCPU-minutes."]}}